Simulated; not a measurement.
{"formula": "CoP", "space_group": "Pnma", "property": "the elastic constants, and the bulk, shear and Young's moduli", "method": {"name": "small strains, starting from the crystal as relaxed in BLYP", "program": "our DFT code", "run_in": "BLYP", "as_run": ["Our DFT code strained the relaxed crystal, in BLYP."], "in_general": "The cell is strained slightly along each independent direction, its atoms are relaxed, and the elastic constants are read from the stresses, in the ground state's own method and magnetic order. The moduli are Hill's means for a dense polycrystal at 0 K. They say how a perfect crystal gives at first, and nothing of when it yields or breaks. Our DFT code, VASP or ABINIT gives the forces and stresses, and our own scripts fit the constants to them. Outside our DFT code they also relax the atoms, and they correct VASP's stress for its cutoff."}, "notes": ["Our DFT code strained the relaxed crystal, in BLYP."], "values": {"bulk_modulus_in_GPa": 153, "shear_modulus_in_GPa": 88, "Young's_modulus_in_GPa": 221}, "structure": {"cell": {"a": 5.176, "b": 3.344, "c": 5.673}, "sites": [["Co", "4c", -0.0065, 0.25, 0.2002], ["P", "4c", 0.1994, 0.25, 0.5841]], "relaxed_in": "BLYP", "starting_structure": "a measured one from the Crystallography Open Database"}, "notes_on_the_results": {"notes": ["Elastic constants in GPa (atoms relaxed under strains of about 2%, x along a and y in the plane of a and b): C₁₁ = 277, C₁₂ = 102, C₁₃ = 95.4, C₂₂ = 259, C₂₃ = 95.0, C₃₃ = 253, C₄₄ = 95.3, C₅₅ = 97.4, C₆₆ = 82.7.", "A polycrystal, by Hill's mean: bulk modulus 153 GPa, shear modulus 87.9 GPa, Young's modulus 221 GPa, Poisson's ratio 0.26."]}, "run_times": {"this_calculation": ["Our DFT code, BLYP relaxation in a fixed cell for the elastic constants, 6 runs (8 atoms, 3,120 k-points): from 52 s to 94 s (both of those: 5 steps) on 16 vCPUs (AMD EPYC), summing to 6.8 min."]}}